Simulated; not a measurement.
{"formula": "SnIrS", "space_group": "P2_1/c", "property": "spin–orbit splittings at the band edges", "method": {"name": "r²SCAN with spin–orbit coupling", "program": "dft", "known_error": "In our tests on 11 semiconductors with no atom heavier than tellurium, r²SCAN's split-off energies were typically 5% under the measured ones (in Carrier and Wei, arXiv:cond-mat/0403409), while its gaps are usually too narrow, and its spin splittings have had only one test against measurement (Sakano et al., arXiv:1205.3005)."}, "notes": ["The bands, and so the gap, were made self-consistent with spin–orbit coupling, with no atom moved.", "The crystal has an inversion, which with time reversal keeps every level twofold, so no band's spins are split.", "Coordinates of k are in the reciprocal axes of the conventional cell."], "caution": "The crystal's structure or ground state is in some doubt; see the notes after the results.", "values": {"r²SCAN_gap_without_the_coupling_eV": 0.35, "r²SCAN_gap_with_the_coupling_eV": 0.31, "valence_top_at": "zone-boundary point k = (0.5, 0, 0)", "conduction_bottom_at": "zone-boundary point k = (0, 0.5, 0.5)", "valence_spin_splitting_meV": 0, "valence_spin_splitting_coefficient_α_eV_Å": 0, "conduction_spin_splitting_meV": 0, "conduction_spin_splitting_coefficient_α_eV_Å": 0}, "structure": {"cell": {"a": 6.211, "b": 6.248, "c": 6.449, "beta": 114.25}, "sites": [["Sn", "4e", 0.1676, 0.1368, 0.3192], ["Ir", "4e", 0.2527, 0.5135, 0.2148], ["S", "4e", 0.3457, 0.6226, 0.6179]], "relaxed_in": "r²SCAN", "starting_structure": "a guess, made by putting other elements into a known structure and scaling its cell"}, "ground_state": {"method": "r²SCAN", "program": "dft", "energy_above_hull_meV_per_atom": 110, "magnetic_order": "none"}, "notes_on_the_results": {"notes": ["Without the coupling, neither edge is a threefold level that lies clear of the other bands, so no split-off energy is given.", "The remaining notes are on the crystal's structure and ground state.", "The crystal lies 110 meV per atom above another structure of this formula, one from our own calculations in space group P2_1/c too but with its atoms arranged differently.", "In r²SCAN, a gap as narrow as this crystal's is often half the real one, or less."]}, "run_times": {"this_property": ["r²SCAN+SOC single point with band energies (12 atoms, 72 k-points, with a search for the band edges over many further k-points): 17 s on 16 vCPUs (AMD EPYC)."]}}